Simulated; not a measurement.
{"series": "Oxygen vacancies in amorphous In–Si oxides", "what_changes": "Si's share of the cations, with the O that keeps every cation fully oxidised, and the cells' size and rate of cooling where the members' names differ in them. Size alone can do as much as a cation, since In-rich cells of 60 metal atoms quenched 2 to 3% denser than those of 72. Films of In, Ga and Zn alone, but for In₂O₃ in its smaller cells, were quenched by another version of the learned potential", "about": "These values are gathered from the members' own records, and the series may have further members that aren't given here. A pair of members is compared in the methods that have both. The methods disagree on it if two put it in opposite orders, each by more than any stated margin, and it's otherwise too close to tell if one is within that margin. Signs are counted likewise. A percentage is null where the mean size is within the margin. Agreement between methods doesn't show that they're right.", "quantities": [{"quantity": "the share of sites that aren't at charge +2 with the Fermi level at the conduction edge, before any hop, in %", "methods_and_checks": ["Plane-wave PAW DFT, in periodic amorphous cells of 52 to 72 metal atoms that a learned potential quenched and r²SCAN relaxed. r²SCAN found the structures, and the hybrids are single points there. DD-PBE0 has 1/ε∞ of exact exchange, and HISS is a double range-separated hybrid. \"HSE06, relaxed\" is no single point, but has each structure converged again in HSE06. At each charge DFT relaxed starting structures about the site, and for a full shell that stayed there a learned potential proposed more. The lowest form at the site was taken, which needn't be the lowest in the cell. Where hops were searched, it then settled, step by step, into any lower minimum that it reaches with its electrons kept, either over less than 0.2 eV or, if that minimum is no hop away, by a way no higher than its lowest hop. Values are for the settled form unless they say otherwise. A vacancy lies at that O site of the perfect film which is left over when all O are matched to those by the least movement, so it can move while trapped electrons stay on some of the same metals. An ionised one often settles at another site, and its main level then includes that move. Annealing, which wasn't done, would let an ionised one find lower sites and the glass close up further about it, and so raise its levels. Where no other start held two electrons, some moved metals or an O by 1 to 3 Å to make room for them, and how fast such a form arises is unknown. A formation energy has the Fermi level at the conduction edge, counts O from ½O₂ and H from ½H₂ at rest, and has Kumagai and Oba's correction for a charge's images. A level (q/q′) is the Fermi level at which those charges tie. Levels are counted from the same method's conduction edge in the perfect cell, with its atoms at rest, so a negative one is in the gap and a positive one in the band. A site that traps nothing in r²SCAN counts as a donor in the hybrids too, in which no search was made. A random sample of defects was repeated, across some tens of amorphous oxides of In or Sn with various other cations. From each method's conduction edge, 136 levels lay on average 0.53 eV higher in r²SCAN than in the RPA with G₀W₀'s edge, and 0.38 higher in HSE06 (20 and 14% of G₀W₀'s gap). DD-PBE0's and HISS's differed from the RPA's by 2 and 4% of it (root mean squares), though their gaps are 19 and 23% wider. None of those was a one-electron level, or that of a hydroxyl's own search. Shallow forms may ionise in a larger cell. Nothing that this method gives for defects in this film has been checked against measurements. Against six measured amorphous oxides with Sn or Mg, HSE06's gaps were on average 31% too narrow, and HISS's and DD-PBE0's 12 and 15% off (root mean squares). What follows is of the same method in oxides of In, Ga and Zn alone. We found no measured thermodynamic level or formation energy of this defect in an amorphous film, so those and their trends with composition are unchecked. In crystalline ZnO, each method makes the vacancy deep, with no stable +1 charge, as is observed. Its filled level's depth there was 32% (1.0 eV) less than its absorption peak's energy in HSE06, which misses our bar of 0.8 eV, and 9 to 11% less in DD-PBE0 and HISS. With no bar set, 53 neutral vacancies' filled levels in amorphous InGaZnO₄ were compared with the mean optical depths of states in two sorts of transistor, which were put down to vacancies only by comparison with DFT. On average HSE06's were 17 and 31% too shallow, DD-PBE0's 36 and 13% too deep, and HISS's within 15%. HSE06's gap of amorphous InGaZnO₄ is 21% under measured ones, and DD-PBE0's and HISS's are 8 to 9% over."], "members": [{"member": "In₂O₃, in cells of 150 atoms, cooled at 30 K/ps", "note": "Of 24 sites.", "r²SCAN": 0.0, "HSE06": 0.0, "DD-PBE0": 0.0, "HISS": 0.0}, {"member": "In:Si = 14:1, in cells of 152 atoms, cooled at 30 K/ps", "note": "Of 24 sites.", "r²SCAN": 4.0, "HSE06": 4.0, "DD-PBE0": 8.0, "HISS": 17.0}, {"member": "In:Si = 5:1, in cells of 155 atoms, cooled at 30 K/ps", "note": "Of 24 sites.", "r²SCAN": 8.0, "HSE06": 12.0, "DD-PBE0": 42.0, "HISS": 29.0}], "agreement": {"margin": 14.0, "all methods": {"on_each_member's_sign": {"agree": 0, "disagree": 0, "too_close_to_tell": 3}, "on_each_pair's_order": {"agree": 0, "disagree": 0, "too_close_to_tell": 3}}, "HSE06 against r²SCAN": {"on_each_member's_sign": {"agree": 0, "disagree": 0, "too_close_to_tell": 3}, "on_each_pair's_order": {"agree": 0, "disagree": 0, "too_close_to_tell": 3}, "mean_difference": 1.33, "mean_absolute_difference_as_percent_of_the_mean_size": null, "mean_absolute_difference_in_changes_between_members_as_percent_of_their_mean_size": null}, "DD-PBE0 against r²SCAN": {"on_each_member's_sign": {"agree": 0, "disagree": 0, "too_close_to_tell": 3}, "on_each_pair's_order": {"agree": 0, "disagree": 0, "too_close_to_tell": 3}, "mean_difference": 12.7, "mean_absolute_difference_as_percent_of_the_mean_size": null, "mean_absolute_difference_in_changes_between_members_as_percent_of_their_mean_size": null}, "HISS against r²SCAN": {"on_each_member's_sign": {"agree": 0, "disagree": 0, "too_close_to_tell": 3}, "on_each_pair's_order": {"agree": 0, "disagree": 0, "too_close_to_tell": 3}, "mean_difference": 11.3, "mean_absolute_difference_as_percent_of_the_mean_size": null, "mean_absolute_difference_in_changes_between_members_as_percent_of_their_mean_size": null}}}, {"quantity": "the mean over sites of the level (+2/0) from the conduction edge, in eV", "methods_and_checks": ["Plane-wave PAW DFT, in periodic amorphous cells of 52 to 72 metal atoms that a learned potential quenched and r²SCAN relaxed. r²SCAN found the structures, and the hybrids are single points there. DD-PBE0 has 1/ε∞ of exact exchange, and HISS is a double range-separated hybrid. \"HSE06, relaxed\" is no single point, but has each structure converged again in HSE06. At each charge DFT relaxed starting structures about the site, and for a full shell that stayed there a learned potential proposed more. The lowest form at the site was taken, which needn't be the lowest in the cell. Where hops were searched, it then settled, step by step, into any lower minimum that it reaches with its electrons kept, either over less than 0.2 eV or, if that minimum is no hop away, by a way no higher than its lowest hop. Values are for the settled form unless they say otherwise. A vacancy lies at that O site of the perfect film which is left over when all O are matched to those by the least movement, so it can move while trapped electrons stay on some of the same metals. An ionised one often settles at another site, and its main level then includes that move. Annealing, which wasn't done, would let an ionised one find lower sites and the glass close up further about it, and so raise its levels. Where no other start held two electrons, some moved metals or an O by 1 to 3 Å to make room for them, and how fast such a form arises is unknown. A formation energy has the Fermi level at the conduction edge, counts O from ½O₂ and H from ½H₂ at rest, and has Kumagai and Oba's correction for a charge's images. A level (q/q′) is the Fermi level at which those charges tie. Levels are counted from the same method's conduction edge in the perfect cell, with its atoms at rest, so a negative one is in the gap and a positive one in the band. A site that has no such form, as one that traps nothing, has no value. Two sites of a cell that give the same values, as where they lead to one form, count once. The methods share their sites, so they can agree on a difference that is only the sites' scatter, and the margin is only about one standard error of a difference. A random sample of defects was repeated, across some tens of amorphous oxides of In or Sn with various other cations. From each method's conduction edge, 136 levels lay on average 0.53 eV higher in r²SCAN than in the RPA with G₀W₀'s edge, and 0.38 higher in HSE06 (20 and 14% of G₀W₀'s gap). DD-PBE0's and HISS's differed from the RPA's by 2 and 4% of it (root mean squares), though their gaps are 19 and 23% wider. None of those was a one-electron level, or that of a hydroxyl's own search. Shallow forms may ionise in a larger cell. Nothing that this method gives for defects in this film has been checked against measurements. Against six measured amorphous oxides with Sn or Mg, HSE06's gaps were on average 31% too narrow, and HISS's and DD-PBE0's 12 and 15% off (root mean squares). What follows is of the same method in oxides of In, Ga and Zn alone. We found no measured thermodynamic level or formation energy of this defect in an amorphous film, so those and their trends with composition are unchecked. In crystalline ZnO, each method makes the vacancy deep, with no stable +1 charge, as is observed. Its filled level's depth there was 32% (1.0 eV) less than its absorption peak's energy in HSE06, which misses our bar of 0.8 eV, and 9 to 11% less in DD-PBE0 and HISS. With no bar set, 53 neutral vacancies' filled levels in amorphous InGaZnO₄ were compared with the mean optical depths of states in two sorts of transistor, which were put down to vacancies only by comparison with DFT. On average HSE06's were 17 and 31% too shallow, DD-PBE0's 36 and 13% too deep, and HISS's within 15%. HSE06's gap of amorphous InGaZnO₄ is 21% under measured ones, and DD-PBE0's and HISS's are 8 to 9% over."], "members": [{"member": "In₂O₃, in cells of 150 atoms, cooled at 30 K/ps", "note": "Over 15 of 24 sites, with a standard error of about 0.08. It leaves out the 8 at which r²SCAN traps nothing, and so is probably too deep for the film as a whole. At 11 of those 15 sites it rests on a form that is shallow in r²SCAN, with a filled level over the conduction edge or within 0.3 eV of it, and half or more of such forms ionised in a larger cell of an In–Ga–Zn oxide.", "r²SCAN": 1.08, "HSE06": 0.94, "DD-PBE0": 0.69, "HISS": 0.64, "HSE06, relaxed": 0.91}, {"member": "In:Si = 14:1, in cells of 152 atoms, cooled at 30 K/ps", "note": "Over 19 of 24 sites, with a standard error of about 0.11. It leaves out the 5 at which r²SCAN traps nothing, and so is probably too deep for the film as a whole. At 7 of those 19 sites it rests on a form that is shallow in r²SCAN, with a filled level over the conduction edge or within 0.3 eV of it, and half or more of such forms ionised in a larger cell of an In–Ga–Zn oxide.", "r²SCAN": 0.85, "HSE06": 0.72, "DD-PBE0": 0.41, "HISS": 0.43, "HSE06, relaxed": 0.68}, {"member": "In:Si = 5:1, in cells of 155 atoms, cooled at 30 K/ps", "note": "Over 19 of 24 sites, with a standard error of about 0.12. It leaves out the 1 at which r²SCAN traps nothing, and so is probably too deep for the film as a whole. At 3 of those 19 sites it rests on a form that is shallow in r²SCAN, with a filled level over the conduction edge or within 0.3 eV of it, and half or more of such forms ionised in a larger cell of an In–Ga–Zn oxide.", "r²SCAN": 0.71, "HSE06": 0.56, "DD-PBE0": 0.18, "HISS": 0.28, "HSE06, relaxed": 0.51}], "agreement": {"margin": 0.17, "all methods": {"on_each_member's_sign": {"agree": 3, "disagree": 0}, "on_each_pair's_order": {"agree": 2, "disagree": 0, "too_close_to_tell": 1}}, "HSE06 against r²SCAN": {"on_each_member's_sign": {"agree": 3, "disagree": 0}, "on_each_pair's_order": {"agree": 2, "disagree": 0, "too_close_to_tell": 1}, "mean_difference": -0.14, "mean_absolute_difference_as_percent_of_the_mean_size": 15.9, "mean_absolute_difference_in_changes_between_members_as_percent_of_their_mean_size": 5.4}, "DD-PBE0 against r²SCAN": {"on_each_member's_sign": {"agree": 3, "disagree": 0}, "on_each_pair's_order": {"agree": 2, "disagree": 0, "too_close_to_tell": 1}, "mean_difference": -0.453, "mean_absolute_difference_as_percent_of_the_mean_size": 51.5, "mean_absolute_difference_in_changes_between_members_as_percent_of_their_mean_size": 37.8}, "HISS against r²SCAN": {"on_each_member's_sign": {"agree": 3, "disagree": 0}, "on_each_pair's_order": {"agree": 2, "disagree": 0, "too_close_to_tell": 1}, "mean_difference": -0.43, "mean_absolute_difference_as_percent_of_the_mean_size": 48.9, "mean_absolute_difference_in_changes_between_members_as_percent_of_their_mean_size": 5.4}, "HSE06, relaxed against r²SCAN": {"on_each_member's_sign": {"agree": 3, "disagree": 0}, "on_each_pair's_order": {"agree": 2, "disagree": 0, "too_close_to_tell": 1}, "mean_difference": -0.18, "mean_absolute_difference_as_percent_of_the_mean_size": 20.5, "mean_absolute_difference_in_changes_between_members_as_percent_of_their_mean_size": 8.1}}}, {"quantity": "the mean over sites of the level (+2/0) from the conduction edge once each charge has made the most downhill of its lowest few hops, if any, in eV", "methods_and_checks": ["Plane-wave PAW DFT, in periodic amorphous cells of 52 to 72 metal atoms that a learned potential quenched and r²SCAN relaxed. r²SCAN found the structures, and the hybrids are single points there. DD-PBE0 has 1/ε∞ of exact exchange, and HISS is a double range-separated hybrid. \"HSE06, relaxed\" is no single point, but has each structure converged again in HSE06. At each charge DFT relaxed starting structures about the site, and for a full shell that stayed there a learned potential proposed more. The lowest form at the site was taken, which needn't be the lowest in the cell. Where hops were searched, it then settled, step by step, into any lower minimum that it reaches with its electrons kept, either over less than 0.2 eV or, if that minimum is no hop away, by a way no higher than its lowest hop. Values are for the settled form unless they say otherwise. A vacancy lies at that O site of the perfect film which is left over when all O are matched to those by the least movement, so it can move while trapped electrons stay on some of the same metals. An ionised one often settles at another site, and its main level then includes that move. Annealing, which wasn't done, would let an ionised one find lower sites and the glass close up further about it, and so raise its levels. Where no other start held two electrons, some moved metals or an O by 1 to 3 Å to make room for them, and how fast such a form arises is unknown. A formation energy has the Fermi level at the conduction edge, counts O from ½O₂ and H from ½H₂ at rest, and has Kumagai and Oba's correction for a charge's images. A level (q/q′) is the Fermi level at which those charges tie. Levels are counted from the same method's conduction edge in the perfect cell, with its atoms at rest, so a negative one is in the gap and a positive one in the band. A site that has no such form, as one that traps nothing, has no value. Two sites of a cell that give the same values, as where they lead to one form, count once. The methods share their sites, so they can agree on a difference that is only the sites' scatter, and the margin is only about one standard error of a difference. A random sample of defects was repeated, across some tens of amorphous oxides of In or Sn with various other cations. From each method's conduction edge, 136 levels lay on average 0.53 eV higher in r²SCAN than in the RPA with G₀W₀'s edge, and 0.38 higher in HSE06 (20 and 14% of G₀W₀'s gap). DD-PBE0's and HISS's differed from the RPA's by 2 and 4% of it (root mean squares), though their gaps are 19 and 23% wider. None of those was a one-electron level, or that of a hydroxyl's own search. Shallow forms may ionise in a larger cell. Nothing that this method gives for defects in this film has been checked against measurements. Against six measured amorphous oxides with Sn or Mg, HSE06's gaps were on average 31% too narrow, and HISS's and DD-PBE0's 12 and 15% off (root mean squares). What follows is of the same method in oxides of In, Ga and Zn alone. We found no measured thermodynamic level or formation energy of this defect in an amorphous film, so those and their trends with composition are unchecked. In crystalline ZnO, each method makes the vacancy deep, with no stable +1 charge, as is observed. Its filled level's depth there was 32% (1.0 eV) less than its absorption peak's energy in HSE06, which misses our bar of 0.8 eV, and 9 to 11% less in DD-PBE0 and HISS. With no bar set, 53 neutral vacancies' filled levels in amorphous InGaZnO₄ were compared with the mean optical depths of states in two sorts of transistor, which were put down to vacancies only by comparison with DFT. On average HSE06's were 17 and 31% too shallow, DD-PBE0's 36 and 13% too deep, and HISS's within 15%. HSE06's gap of amorphous InGaZnO₄ is 21% under measured ones, and DD-PBE0's and HISS's are 8 to 9% over."], "members": [{"member": "In₂O₃, in cells of 150 atoms, cooled at 30 K/ps", "note": "Over 15 of 24 sites, with a standard error of about 0.05. It leaves out the 8 at which r²SCAN traps nothing, and so is probably too deep for the film as a whole. At 11 of those 15 sites it rests on a form that is shallow in r²SCAN, with a filled level over the conduction edge or within 0.3 eV of it, and half or more of such forms ionised in a larger cell of an In–Ga–Zn oxide.", "r²SCAN": 1.19, "HSE06": 1.07, "DD-PBE0": 0.81, "HISS": 0.79, "HSE06, relaxed": 1.03}, {"member": "In:Si = 14:1, in cells of 152 atoms, cooled at 30 K/ps", "note": "Over 18 of 24 sites, with a standard error of about 0.07. It leaves out the 5 at which r²SCAN traps nothing, and so is probably too deep for the film as a whole. At 7 of those 18 sites it rests on a form that is shallow in r²SCAN, with a filled level over the conduction edge or within 0.3 eV of it, and half or more of such forms ionised in a larger cell of an In–Ga–Zn oxide.", "r²SCAN": 0.87, "HSE06": 0.73, "DD-PBE0": 0.43, "HISS": 0.46, "HSE06, relaxed": 0.69}, {"member": "In:Si = 5:1, in cells of 155 atoms, cooled at 30 K/ps", "note": "Over 19 of 24 sites, with a standard error of about 0.11. It leaves out the 1 at which r²SCAN traps nothing, and so is probably too deep for the film as a whole. At 3 of those 19 sites it rests on a form that is shallow in r²SCAN, with a filled level over the conduction edge or within 0.3 eV of it, and half or more of such forms ionised in a larger cell of an In–Ga–Zn oxide.", "r²SCAN": 0.84, "HSE06": 0.69, "DD-PBE0": 0.31, "HISS": 0.42, "HSE06, relaxed": 0.65}], "agreement": {"margin": 0.15, "all methods": {"on_each_member's_sign": {"agree": 3, "disagree": 0}, "on_each_pair's_order": {"agree": 2, "disagree": 0, "too_close_to_tell": 1}}, "HSE06 against r²SCAN": {"on_each_member's_sign": {"agree": 3, "disagree": 0}, "on_each_pair's_order": {"agree": 2, "disagree": 0, "too_close_to_tell": 1}, "mean_difference": -0.137, "mean_absolute_difference_as_percent_of_the_mean_size": 14.1, "mean_absolute_difference_in_changes_between_members_as_percent_of_their_mean_size": 8.6}, "DD-PBE0 against r²SCAN": {"on_each_member's_sign": {"agree": 3, "disagree": 0}, "on_each_pair's_order": {"agree": 2, "disagree": 0, "too_close_to_tell": 1}, "mean_difference": -0.45, "mean_absolute_difference_as_percent_of_the_mean_size": 46.6, "mean_absolute_difference_in_changes_between_members_as_percent_of_their_mean_size": 42.9}, "HISS against r²SCAN": {"on_each_member's_sign": {"agree": 3, "disagree": 0}, "on_each_pair's_order": {"agree": 2, "disagree": 0, "too_close_to_tell": 1}, "mean_difference": -0.41, "mean_absolute_difference_as_percent_of_the_mean_size": 42.4, "mean_absolute_difference_in_changes_between_members_as_percent_of_their_mean_size": 5.7}, "HSE06, relaxed against r²SCAN": {"on_each_member's_sign": {"agree": 3, "disagree": 0}, "on_each_pair's_order": {"agree": 2, "disagree": 0, "too_close_to_tell": 1}, "mean_difference": -0.177, "mean_absolute_difference_as_percent_of_the_mean_size": 18.3, "mean_absolute_difference_in_changes_between_members_as_percent_of_their_mean_size": 8.6}}}, {"quantity": "the mean over sites of the level (+2/0) from the conduction edge with both charges at the chosen site, before any settling elsewhere, in eV", "methods_and_checks": ["Plane-wave PAW DFT, in periodic amorphous cells of 52 to 72 metal atoms that a learned potential quenched and r²SCAN relaxed. r²SCAN found the structures, and the hybrids are single points there. DD-PBE0 has 1/ε∞ of exact exchange, and HISS is a double range-separated hybrid. \"HSE06, relaxed\" is no single point, but has each structure converged again in HSE06. At each charge DFT relaxed starting structures about the site, and for a full shell that stayed there a learned potential proposed more. The lowest form at the site was taken, which needn't be the lowest in the cell. Where hops were searched, it then settled, step by step, into any lower minimum that it reaches with its electrons kept, either over less than 0.2 eV or, if that minimum is no hop away, by a way no higher than its lowest hop. Values are for the settled form unless they say otherwise. A vacancy lies at that O site of the perfect film which is left over when all O are matched to those by the least movement, so it can move while trapped electrons stay on some of the same metals. An ionised one often settles at another site, and its main level then includes that move. Annealing, which wasn't done, would let an ionised one find lower sites and the glass close up further about it, and so raise its levels. Where no other start held two electrons, some moved metals or an O by 1 to 3 Å to make room for them, and how fast such a form arises is unknown. A formation energy has the Fermi level at the conduction edge, counts O from ½O₂ and H from ½H₂ at rest, and has Kumagai and Oba's correction for a charge's images. A level (q/q′) is the Fermi level at which those charges tie. Levels are counted from the same method's conduction edge in the perfect cell, with its atoms at rest, so a negative one is in the gap and a positive one in the band. A site that has no such form, as one that traps nothing, has no value. Two sites of a cell that give the same values, as where they lead to one form, count once. The methods share their sites, so they can agree on a difference that is only the sites' scatter, and the margin is only about one standard error of a difference. A random sample of defects was repeated, across some tens of amorphous oxides of In or Sn with various other cations. From each method's conduction edge, 136 levels lay on average 0.53 eV higher in r²SCAN than in the RPA with G₀W₀'s edge, and 0.38 higher in HSE06 (20 and 14% of G₀W₀'s gap). DD-PBE0's and HISS's differed from the RPA's by 2 and 4% of it (root mean squares), though their gaps are 19 and 23% wider. None of those was a one-electron level, or that of a hydroxyl's own search. Shallow forms may ionise in a larger cell. Nothing that this method gives for defects in this film has been checked against measurements. Against six measured amorphous oxides with Sn or Mg, HSE06's gaps were on average 31% too narrow, and HISS's and DD-PBE0's 12 and 15% off (root mean squares). What follows is of the same method in oxides of In, Ga and Zn alone. We found no measured thermodynamic level or formation energy of this defect in an amorphous film, so those and their trends with composition are unchecked. In crystalline ZnO, each method makes the vacancy deep, with no stable +1 charge, as is observed. Its filled level's depth there was 32% (1.0 eV) less than its absorption peak's energy in HSE06, which misses our bar of 0.8 eV, and 9 to 11% less in DD-PBE0 and HISS. With no bar set, 53 neutral vacancies' filled levels in amorphous InGaZnO₄ were compared with the mean optical depths of states in two sorts of transistor, which were put down to vacancies only by comparison with DFT. On average HSE06's were 17 and 31% too shallow, DD-PBE0's 36 and 13% too deep, and HISS's within 15%. HSE06's gap of amorphous InGaZnO₄ is 21% under measured ones, and DD-PBE0's and HISS's are 8 to 9% over."], "members": [{"member": "In₂O₃, in cells of 150 atoms, cooled at 30 K/ps", "note": "Over 11 of 24 sites, with a standard error of about 0.07. It leaves out the 8 at which r²SCAN traps nothing, and so is probably too deep for the film as a whole. At 9 of those 11 sites it rests on a form that is shallow in r²SCAN, with a filled level over the conduction edge or within 0.3 eV of it, and half or more of such forms ionised in a larger cell of an In–Ga–Zn oxide.", "r²SCAN": 0.83, "HSE06": 0.7, "DD-PBE0": 0.44, "HISS": 0.4, "HSE06, relaxed": 0.66}, {"member": "In:Si = 14:1, in cells of 152 atoms, cooled at 30 K/ps", "note": "Over 16 of 24 sites, with a standard error of about 0.08. It leaves out the 5 at which r²SCAN traps nothing, and so is probably too deep for the film as a whole. At 7 of those 16 sites it rests on a form that is shallow in r²SCAN, with a filled level over the conduction edge or within 0.3 eV of it, and half or more of such forms ionised in a larger cell of an In–Ga–Zn oxide.", "r²SCAN": 0.54, "HSE06": 0.4, "DD-PBE0": 0.1, "HISS": 0.11, "HSE06, relaxed": 0.37}, {"member": "In:Si = 5:1, in cells of 155 atoms, cooled at 30 K/ps", "note": "Over 17 of 24 sites, with a standard error of about 0.13. It leaves out the 1 at which r²SCAN traps nothing, and so is probably too deep for the film as a whole. At 2 of those 17 sites it rests on a form that is shallow in r²SCAN, with a filled level over the conduction edge or within 0.3 eV of it, and half or more of such forms ionised in a larger cell of an In–Ga–Zn oxide.", "r²SCAN": 0.57, "HSE06": 0.41, "DD-PBE0": 0.03, "HISS": 0.11, "HSE06, relaxed": 0.35}], "agreement": {"margin": 0.19, "all methods": {"on_each_member's_sign": {"agree": 1, "disagree": 0, "too_close_to_tell": 2}, "on_each_pair's_order": {"agree": 2, "disagree": 0, "too_close_to_tell": 1}}, "HSE06 against r²SCAN": {"on_each_member's_sign": {"agree": 3, "disagree": 0}, "on_each_pair's_order": {"agree": 2, "disagree": 0, "too_close_to_tell": 1}, "mean_difference": -0.143, "mean_absolute_difference_as_percent_of_the_mean_size": 22.2, "mean_absolute_difference_in_changes_between_members_as_percent_of_their_mean_size": 10.3}, "DD-PBE0 against r²SCAN": {"on_each_member's_sign": {"agree": 1, "disagree": 0, "too_close_to_tell": 2}, "on_each_pair's_order": {"agree": 2, "disagree": 0, "too_close_to_tell": 1}, "mean_difference": -0.457, "mean_absolute_difference_as_percent_of_the_mean_size": 70.6, "mean_absolute_difference_in_changes_between_members_as_percent_of_their_mean_size": 51.7}, "HISS against r²SCAN": {"on_each_member's_sign": {"agree": 1, "disagree": 0, "too_close_to_tell": 2}, "on_each_pair's_order": {"agree": 2, "disagree": 0, "too_close_to_tell": 1}, "mean_difference": -0.44, "mean_absolute_difference_as_percent_of_the_mean_size": 68.0, "mean_absolute_difference_in_changes_between_members_as_percent_of_their_mean_size": 10.3}, "HSE06, relaxed against r²SCAN": {"on_each_member's_sign": {"agree": 3, "disagree": 0}, "on_each_pair's_order": {"agree": 2, "disagree": 0, "too_close_to_tell": 1}, "mean_difference": -0.187, "mean_absolute_difference_as_percent_of_the_mean_size": 28.9, "mean_absolute_difference_in_changes_between_members_as_percent_of_their_mean_size": 17.2}}}, {"quantity": "the mean over sites of the formation energy at charge +2, in eV", "methods_and_checks": ["Plane-wave PAW DFT, in periodic amorphous cells of 52 to 72 metal atoms that a learned potential quenched and r²SCAN relaxed. r²SCAN found the structures, and the hybrids are single points there. DD-PBE0 has 1/ε∞ of exact exchange, and HISS is a double range-separated hybrid. \"HSE06, relaxed\" is no single point, but has each structure converged again in HSE06. At each charge DFT relaxed starting structures about the site, and for a full shell that stayed there a learned potential proposed more. The lowest form at the site was taken, which needn't be the lowest in the cell. Where hops were searched, it then settled, step by step, into any lower minimum that it reaches with its electrons kept, either over less than 0.2 eV or, if that minimum is no hop away, by a way no higher than its lowest hop. Values are for the settled form unless they say otherwise. A vacancy lies at that O site of the perfect film which is left over when all O are matched to those by the least movement, so it can move while trapped electrons stay on some of the same metals. An ionised one often settles at another site, and its main level then includes that move. Annealing, which wasn't done, would let an ionised one find lower sites and the glass close up further about it, and so raise its levels. Where no other start held two electrons, some moved metals or an O by 1 to 3 Å to make room for them, and how fast such a form arises is unknown. A formation energy has the Fermi level at the conduction edge, counts O from ½O₂ and H from ½H₂ at rest, and has Kumagai and Oba's correction for a charge's images. A level (q/q′) is the Fermi level at which those charges tie. Levels are counted from the same method's conduction edge in the perfect cell, with its atoms at rest, so a negative one is in the gap and a positive one in the band. A site that has no such form, as one that traps nothing, has no value. Two sites of a cell that give the same values, as where they lead to one form, count once. The methods share their sites, so they can agree on a difference that is only the sites' scatter, and the margin is only about one standard error of a difference. A random sample of defects was repeated, across some tens of amorphous oxides of In or Sn with various other cations. From each method's conduction edge, 136 levels lay on average 0.53 eV higher in r²SCAN than in the RPA with G₀W₀'s edge, and 0.38 higher in HSE06 (20 and 14% of G₀W₀'s gap). DD-PBE0's and HISS's differed from the RPA's by 2 and 4% of it (root mean squares), though their gaps are 19 and 23% wider. None of those was a one-electron level, or that of a hydroxyl's own search. Shallow forms may ionise in a larger cell. Nothing that this method gives for defects in this film has been checked against measurements. Against six measured amorphous oxides with Sn or Mg, HSE06's gaps were on average 31% too narrow, and HISS's and DD-PBE0's 12 and 15% off (root mean squares). What follows is of the same method in oxides of In, Ga and Zn alone. We found no measured thermodynamic level or formation energy of this defect in an amorphous film, so those and their trends with composition are unchecked. In crystalline ZnO, each method makes the vacancy deep, with no stable +1 charge, as is observed. Its filled level's depth there was 32% (1.0 eV) less than its absorption peak's energy in HSE06, which misses our bar of 0.8 eV, and 9 to 11% less in DD-PBE0 and HISS. With no bar set, 53 neutral vacancies' filled levels in amorphous InGaZnO₄ were compared with the mean optical depths of states in two sorts of transistor, which were put down to vacancies only by comparison with DFT. On average HSE06's were 17 and 31% too shallow, DD-PBE0's 36 and 13% too deep, and HISS's within 15%. HSE06's gap of amorphous InGaZnO₄ is 21% under measured ones, and DD-PBE0's and HISS's are 8 to 9% over."], "members": [{"member": "In₂O₃, in cells of 150 atoms, cooled at 30 K/ps", "note": "Over 21 of 24 sites, with a standard error of about 0.10.", "r²SCAN": 1.26, "HSE06": 1.28, "DD-PBE0": 1.8, "HISS": 2.36, "HSE06, relaxed": 1.33}, {"member": "In:Si = 14:1, in cells of 152 atoms, cooled at 30 K/ps", "note": "Over 23 of 24 sites, with a standard error of about 0.15.", "r²SCAN": 1.9, "HSE06": 1.97, "DD-PBE0": 2.6, "HISS": 3.05, "HSE06, relaxed": 2.03}, {"member": "In:Si = 5:1, in cells of 155 atoms, cooled at 30 K/ps", "note": "Over 20 of 24 sites, with a standard error of about 0.18.", "r²SCAN": 2.59, "HSE06": 2.68, "DD-PBE0": 3.51, "HISS": 3.73, "HSE06, relaxed": 2.77}], "agreement": {"margin": 0.25, "all methods": {"on_each_member's_sign": {"agree": 3, "disagree": 0}, "on_each_pair's_order": {"agree": 3, "disagree": 0}}, "HSE06 against r²SCAN": {"on_each_member's_sign": {"agree": 3, "disagree": 0}, "on_each_pair's_order": {"agree": 3, "disagree": 0}, "mean_difference": 0.06, "mean_absolute_difference_as_percent_of_the_mean_size": 3.1, "mean_absolute_difference_in_changes_between_members_as_percent_of_their_mean_size": 5.3}, "DD-PBE0 against r²SCAN": {"on_each_member's_sign": {"agree": 3, "disagree": 0}, "on_each_pair's_order": {"agree": 3, "disagree": 0}, "mean_difference": 0.72, "mean_absolute_difference_as_percent_of_the_mean_size": 37.6, "mean_absolute_difference_in_changes_between_members_as_percent_of_their_mean_size": 28.6}, "HISS against r²SCAN": {"on_each_member's_sign": {"agree": 3, "disagree": 0}, "on_each_pair's_order": {"agree": 3, "disagree": 0}, "mean_difference": 1.13, "mean_absolute_difference_as_percent_of_the_mean_size": 59.0, "mean_absolute_difference_in_changes_between_members_as_percent_of_their_mean_size": 3.8}, "HSE06, relaxed against r²SCAN": {"on_each_member's_sign": {"agree": 3, "disagree": 0}, "on_each_pair's_order": {"agree": 3, "disagree": 0}, "mean_difference": 0.127, "mean_absolute_difference_as_percent_of_the_mean_size": 6.6, "mean_absolute_difference_in_changes_between_members_as_percent_of_their_mean_size": 8.3}}}, {"quantity": "the mean over sites of the formation energy at charge 0, in eV", "methods_and_checks": ["Plane-wave PAW DFT, in periodic amorphous cells of 52 to 72 metal atoms that a learned potential quenched and r²SCAN relaxed. r²SCAN found the structures, and the hybrids are single points there. DD-PBE0 has 1/ε∞ of exact exchange, and HISS is a double range-separated hybrid. \"HSE06, relaxed\" is no single point, but has each structure converged again in HSE06. At each charge DFT relaxed starting structures about the site, and for a full shell that stayed there a learned potential proposed more. The lowest form at the site was taken, which needn't be the lowest in the cell. Where hops were searched, it then settled, step by step, into any lower minimum that it reaches with its electrons kept, either over less than 0.2 eV or, if that minimum is no hop away, by a way no higher than its lowest hop. Values are for the settled form unless they say otherwise. A vacancy lies at that O site of the perfect film which is left over when all O are matched to those by the least movement, so it can move while trapped electrons stay on some of the same metals. An ionised one often settles at another site, and its main level then includes that move. Annealing, which wasn't done, would let an ionised one find lower sites and the glass close up further about it, and so raise its levels. Where no other start held two electrons, some moved metals or an O by 1 to 3 Å to make room for them, and how fast such a form arises is unknown. A formation energy has the Fermi level at the conduction edge, counts O from ½O₂ and H from ½H₂ at rest, and has Kumagai and Oba's correction for a charge's images. A level (q/q′) is the Fermi level at which those charges tie. Levels are counted from the same method's conduction edge in the perfect cell, with its atoms at rest, so a negative one is in the gap and a positive one in the band. A site that has no such form, as one that traps nothing, has no value. Two sites of a cell that give the same values, as where they lead to one form, count once. The methods share their sites, so they can agree on a difference that is only the sites' scatter, and the margin is only about one standard error of a difference. A random sample of defects was repeated, across some tens of amorphous oxides of In or Sn with various other cations. From each method's conduction edge, 136 levels lay on average 0.53 eV higher in r²SCAN than in the RPA with G₀W₀'s edge, and 0.38 higher in HSE06 (20 and 14% of G₀W₀'s gap). DD-PBE0's and HISS's differed from the RPA's by 2 and 4% of it (root mean squares), though their gaps are 19 and 23% wider. None of those was a one-electron level, or that of a hydroxyl's own search. Shallow forms may ionise in a larger cell. Nothing that this method gives for defects in this film has been checked against measurements. Against six measured amorphous oxides with Sn or Mg, HSE06's gaps were on average 31% too narrow, and HISS's and DD-PBE0's 12 and 15% off (root mean squares). What follows is of the same method in oxides of In, Ga and Zn alone. We found no measured thermodynamic level or formation energy of this defect in an amorphous film, so those and their trends with composition are unchecked. In crystalline ZnO, each method makes the vacancy deep, with no stable +1 charge, as is observed. Its filled level's depth there was 32% (1.0 eV) less than its absorption peak's energy in HSE06, which misses our bar of 0.8 eV, and 9 to 11% less in DD-PBE0 and HISS. With no bar set, 53 neutral vacancies' filled levels in amorphous InGaZnO₄ were compared with the mean optical depths of states in two sorts of transistor, which were put down to vacancies only by comparison with DFT. On average HSE06's were 17 and 31% too shallow, DD-PBE0's 36 and 13% too deep, and HISS's within 15%. HSE06's gap of amorphous InGaZnO₄ is 21% under measured ones, and DD-PBE0's and HISS's are 8 to 9% over."], "members": [{"member": "In₂O₃, in cells of 150 atoms, cooled at 30 K/ps", "note": "Over 16 of 24 sites, with a standard error of about 0.07. At 12 of those 16 sites it rests on a form that is shallow in r²SCAN, with a filled level over the conduction edge or within 0.3 eV of it, and half or more of such forms ionised in a larger cell of an In–Ga–Zn oxide.", "r²SCAN": 3.31, "HSE06": 3.04, "DD-PBE0": 3.05, "HISS": 3.5, "HSE06, relaxed": 3.03}, {"member": "In:Si = 14:1, in cells of 152 atoms, cooled at 30 K/ps", "note": "Over 19 of 24 sites, with a standard error of about 0.15. At 7 of those 19 sites it rests on a form that is shallow in r²SCAN, with a filled level over the conduction edge or within 0.3 eV of it, and half or more of such forms ionised in a larger cell of an In–Ga–Zn oxide.", "r²SCAN": 3.57, "HSE06": 3.37, "DD-PBE0": 3.41, "HISS": 3.89, "HSE06, relaxed": 3.36}, {"member": "In:Si = 5:1, in cells of 155 atoms, cooled at 30 K/ps", "note": "Over 22 of 24 sites, with a standard error of about 0.14. At 5 of those 22 sites it rests on a form that is shallow in r²SCAN, with a filled level over the conduction edge or within 0.3 eV of it, and half or more of such forms ionised in a larger cell of an In–Ga–Zn oxide.", "r²SCAN": 3.98, "HSE06": 3.76, "DD-PBE0": 3.83, "HISS": 4.25, "HSE06, relaxed": 3.76}], "agreement": {"margin": 0.21, "all methods": {"on_each_member's_sign": {"agree": 3, "disagree": 0}, "on_each_pair's_order": {"agree": 3, "disagree": 0}}, "HSE06 against r²SCAN": {"on_each_member's_sign": {"agree": 3, "disagree": 0}, "on_each_pair's_order": {"agree": 3, "disagree": 0}, "mean_difference": -0.23, "mean_absolute_difference_as_percent_of_the_mean_size": 6.4, "mean_absolute_difference_in_changes_between_members_as_percent_of_their_mean_size": 10.4}, "DD-PBE0 against r²SCAN": {"on_each_member's_sign": {"agree": 3, "disagree": 0}, "on_each_pair's_order": {"agree": 3, "disagree": 0}, "mean_difference": -0.19, "mean_absolute_difference_as_percent_of_the_mean_size": 5.2, "mean_absolute_difference_in_changes_between_members_as_percent_of_their_mean_size": 16.4}, "HISS against r²SCAN": {"on_each_member's_sign": {"agree": 3, "disagree": 0}, "on_each_pair's_order": {"agree": 3, "disagree": 0}, "mean_difference": 0.26, "mean_absolute_difference_as_percent_of_the_mean_size": 7.2, "mean_absolute_difference_in_changes_between_members_as_percent_of_their_mean_size": 19.4}, "HSE06, relaxed against r²SCAN": {"on_each_member's_sign": {"agree": 3, "disagree": 0}, "on_each_pair's_order": {"agree": 3, "disagree": 0}, "mean_difference": -0.237, "mean_absolute_difference_as_percent_of_the_mean_size": 6.5, "mean_absolute_difference_in_changes_between_members_as_percent_of_their_mean_size": 10.4}}}, {"quantity": "the mean over sites of the trapped electrons' Kohn–Sham level, where it's the highest filled one, at charge 0, from the conduction edge, in eV", "methods_and_checks": ["Plane-wave PAW DFT, in periodic amorphous cells of 52 to 72 metal atoms that a learned potential quenched and r²SCAN relaxed. r²SCAN found the structures, and the hybrids are single points there. DD-PBE0 has 1/ε∞ of exact exchange, and HISS is a double range-separated hybrid. \"HSE06, relaxed\" is no single point, but has each structure converged again in HSE06. At each charge DFT relaxed starting structures about the site, and for a full shell that stayed there a learned potential proposed more. The lowest form at the site was taken, which needn't be the lowest in the cell. Where hops were searched, it then settled, step by step, into any lower minimum that it reaches with its electrons kept, either over less than 0.2 eV or, if that minimum is no hop away, by a way no higher than its lowest hop. Values are for the settled form unless they say otherwise. A vacancy lies at that O site of the perfect film which is left over when all O are matched to those by the least movement, so it can move while trapped electrons stay on some of the same metals. An ionised one often settles at another site, and its main level then includes that move. Annealing, which wasn't done, would let an ionised one find lower sites and the glass close up further about it, and so raise its levels. Where no other start held two electrons, some moved metals or an O by 1 to 3 Å to make room for them, and how fast such a form arises is unknown. A formation energy has the Fermi level at the conduction edge, counts O from ½O₂ and H from ½H₂ at rest, and has Kumagai and Oba's correction for a charge's images. A level (q/q′) is the Fermi level at which those charges tie. Levels are counted from the same method's conduction edge in the perfect cell, with its atoms at rest, so a negative one is in the gap and a positive one in the band. A site that has no such form, as one that traps nothing, has no value. Two sites of a cell that give the same values, as where they lead to one form, count once. The methods share their sites, so they can agree on a difference that is only the sites' scatter, and the margin is only about one standard error of a difference. A random sample of defects was repeated, across some tens of amorphous oxides of In or Sn with various other cations. From each method's conduction edge, 136 levels lay on average 0.53 eV higher in r²SCAN than in the RPA with G₀W₀'s edge, and 0.38 higher in HSE06 (20 and 14% of G₀W₀'s gap). DD-PBE0's and HISS's differed from the RPA's by 2 and 4% of it (root mean squares), though their gaps are 19 and 23% wider. None of those was a one-electron level, or that of a hydroxyl's own search. Shallow forms may ionise in a larger cell. Nothing that this method gives for defects in this film has been checked against measurements. Against six measured amorphous oxides with Sn or Mg, HSE06's gaps were on average 31% too narrow, and HISS's and DD-PBE0's 12 and 15% off (root mean squares). What follows is of the same method in oxides of In, Ga and Zn alone. We found no measured thermodynamic level or formation energy of this defect in an amorphous film, so those and their trends with composition are unchecked. In crystalline ZnO, each method makes the vacancy deep, with no stable +1 charge, as is observed. Its filled level's depth there was 32% (1.0 eV) less than its absorption peak's energy in HSE06, which misses our bar of 0.8 eV, and 9 to 11% less in DD-PBE0 and HISS. With no bar set, 53 neutral vacancies' filled levels in amorphous InGaZnO₄ were compared with the mean optical depths of states in two sorts of transistor, which were put down to vacancies only by comparison with DFT. On average HSE06's were 17 and 31% too shallow, DD-PBE0's 36 and 13% too deep, and HISS's within 15%. HSE06's gap of amorphous InGaZnO₄ is 21% under measured ones, and DD-PBE0's and HISS's are 8 to 9% over."], "members": [{"member": "In₂O₃, in cells of 150 atoms, cooled at 30 K/ps", "note": "Over 16 of 24 sites, with a standard error of about 0.07. It leaves out any site whose level is buried in the valence band in one of these methods, and so may be too shallow. At 12 of those 16 sites it rests on a form that is shallow in r²SCAN, with a filled level over the conduction edge or within 0.3 eV of it, and half or more of such forms ionised in a larger cell of an In–Ga–Zn oxide.", "r²SCAN": -0.16, "HSE06": -0.58, "DD-PBE0": -1.14, "HISS": -1.02, "HSE06, relaxed": -0.76}, {"member": "In:Si = 14:1, in cells of 152 atoms, cooled at 30 K/ps", "note": "Over 19 of 24 sites, with a standard error of about 0.10. It leaves out any site whose level is buried in the valence band in one of these methods, and so may be too shallow. At 7 of those 19 sites it rests on a form that is shallow in r²SCAN, with a filled level over the conduction edge or within 0.3 eV of it, and half or more of such forms ionised in a larger cell of an In–Ga–Zn oxide.", "r²SCAN": -0.36, "HSE06": -0.82, "DD-PBE0": -1.46, "HISS": -1.27, "HSE06, relaxed": -0.98}, {"member": "In:Si = 5:1, in cells of 155 atoms, cooled at 30 K/ps", "note": "Over 22 of 24 sites, with a standard error of about 0.10. It leaves out any site whose level is buried in the valence band in one of these methods, and so may be too shallow. At 5 of those 22 sites it rests on a form that is shallow in r²SCAN, with a filled level over the conduction edge or within 0.3 eV of it, and half or more of such forms ionised in a larger cell of an In–Ga–Zn oxide.", "r²SCAN": -0.69, "HSE06": -1.23, "DD-PBE0": -2.05, "HISS": -1.73, "HSE06, relaxed": -1.35}], "agreement": {"margin": 0.15, "all methods": {"on_each_member's_sign": {"agree": 3, "disagree": 0}, "on_each_pair's_order": {"agree": 3, "disagree": 0}}, "HSE06 against r²SCAN": {"on_each_member's_sign": {"agree": 3, "disagree": 0}, "on_each_pair's_order": {"agree": 3, "disagree": 0}, "mean_difference": -0.473, "mean_absolute_difference_as_percent_of_the_mean_size": 117.4, "mean_absolute_difference_in_changes_between_members_as_percent_of_their_mean_size": 22.6}, "DD-PBE0 against r²SCAN": {"on_each_member's_sign": {"agree": 3, "disagree": 0}, "on_each_pair's_order": {"agree": 3, "disagree": 0}, "mean_difference": -1.15, "mean_absolute_difference_as_percent_of_the_mean_size": 284.3, "mean_absolute_difference_in_changes_between_members_as_percent_of_their_mean_size": 71.7}, "HISS against r²SCAN": {"on_each_member's_sign": {"agree": 3, "disagree": 0}, "on_each_pair's_order": {"agree": 3, "disagree": 0}, "mean_difference": -0.937, "mean_absolute_difference_as_percent_of_the_mean_size": 232.2, "mean_absolute_difference_in_changes_between_members_as_percent_of_their_mean_size": 34.0}, "HSE06, relaxed against r²SCAN": {"on_each_member's_sign": {"agree": 3, "disagree": 0}, "on_each_pair's_order": {"agree": 3, "disagree": 0}, "mean_difference": -0.627, "mean_absolute_difference_as_percent_of_the_mean_size": 155.4, "mean_absolute_difference_in_changes_between_members_as_percent_of_their_mean_size": 11.3}}}, {"quantity": "the mean over sites of the barrier of the lowest hop found at charge +2 (the vacancy moves), in eV", "methods_and_checks": ["Plane-wave PAW DFT, in periodic amorphous cells of 52 to 72 metal atoms that a learned potential quenched and r²SCAN relaxed. r²SCAN found the structures, and the hybrids are single points there. DD-PBE0 has 1/ε∞ of exact exchange, and HISS is a double range-separated hybrid. \"HSE06, relaxed\" is no single point, but has each structure converged again in HSE06. At each charge DFT relaxed starting structures about the site, and for a full shell that stayed there a learned potential proposed more. The lowest form at the site was taken, which needn't be the lowest in the cell. Where hops were searched, it then settled, step by step, into any lower minimum that it reaches with its electrons kept, either over less than 0.2 eV or, if that minimum is no hop away, by a way no higher than its lowest hop. Values are for the settled form unless they say otherwise. A vacancy lies at that O site of the perfect film which is left over when all O are matched to those by the least movement, so it can move while trapped electrons stay on some of the same metals. An ionised one often settles at another site, and its main level then includes that move. Annealing, which wasn't done, would let an ionised one find lower sites and the glass close up further about it, and so raise its levels. Where no other start held two electrons, some moved metals or an O by 1 to 3 Å to make room for them, and how fast such a form arises is unknown. A hop moves an O or H by over 1.5 Å to another site, or changes what an H is bonded to. It keeps any trapped electrons at every minimum and saddle on its way, and in r²SCAN has a barrier back of at least 0.15 eV. Its barrier is r²SCAN's highest saddle over the start, with no zero-point energy or correction for images. Where it has several, those within 0.1 eV of that one were tested too, and some lower ones, as where its prefactor is large. Its rate adds the waiting time over any of them that lengthens the wait by a quarter or more in some method. An untested one may still be the slowest. A rate is along that one way, and counts no time in any minimum but the start. A hop's end may fall further. A single hop may be undone, so these aren't the activation energies of diffusion. A hop is a site's lowest of its sort in r²SCAN, even where the defect would sooner ionise. A site has no value where none of that sort was converged, and may have none where its search suggests a lower one, so those that have one needn't be typical. Nor has it one in a method in which the hop is shallow, with a filled level at its start or a counted saddle over the conduction edge or within 0.3 eV of it. Two sites of a cell that give the same values, as where they lead to one form, count once. The methods share their sites, so they can agree on a difference that is only the sites' scatter, and the margin is only about one standard error of a difference. A random sample of defects was repeated, across some tens of amorphous oxides of In or Sn with various other cations. Against the RPA at the same structures, 227 barriers differed by 14% of their mean in r²SCAN, 8% in HSE06, 7% in DD-PBE0 and 18% in HISS (root mean squares). On average r²SCAN's were 7% lower, and HISS's 7% higher. The following tests are of the same methods in amorphous In–Ga–Zn oxides, and not in this film. Converged again in cells eight times as large, in r²SCAN at the lower cutoff, 61 barriers moved by 0.10 eV (root mean square; 12% of their mean), and most where the defect rearranges the film widely. Nine more had saddles whose filled level lay over r²SCAN's conduction edge or within 0.3 eV of it, and at least four of those ionised. Even with their electrons kept at the defect, the nine fell by 25% on average (17% in HSE06 at those structures), and two by over 75%. Nothing that this method gives for defects in this film has been checked against measurements. Against six measured amorphous oxides with Sn or Mg, HSE06's gaps were on average 31% too narrow, and HISS's and DD-PBE0's 12 and 15% off (root mean squares). What follows is of the same method in oxides of In, Ga and Zn alone. We found no measured barrier or rate that is known to be this defect's, so these values are unchecked. Models of films' anneals and transistors' drift that were built on like calculations have missed their tests against measurements."], "members": [{"member": "In₂O₃, in cells of 150 atoms, cooled at 30 K/ps", "note": "Over 19 of 24 sites, with a standard error of about 0.07.", "r²SCAN": 0.59, "HSE06": 0.56, "DD-PBE0": 0.56, "HISS": 0.55, "HSE06, relaxed": 0.56}, {"member": "In:Si = 14:1, in cells of 152 atoms, cooled at 30 K/ps", "note": "Over 20 of 24 sites, with a standard error of about 0.10.", "r²SCAN": 0.52, "HSE06": 0.49, "DD-PBE0": 0.49, "HISS": 0.47, "HSE06, relaxed": 0.49}, {"member": "In:Si = 5:1, in cells of 155 atoms, cooled at 30 K/ps", "note": "Over 19 of 24 sites, with a standard error of about 0.10.", "r²SCAN": 0.67, "HSE06": 0.7, "DD-PBE0": 0.71, "HISS": 0.75, "HSE06, relaxed": 0.7}], "agreement": {"margin": 0.15, "all methods": {"on_each_member's_sign": {"agree": 3, "disagree": 0}, "on_each_pair's_order": {"agree": 0, "disagree": 0, "too_close_to_tell": 3}}, "HSE06 against r²SCAN": {"on_each_member's_sign": {"agree": 3, "disagree": 0}, "on_each_pair's_order": {"agree": 0, "disagree": 0, "too_close_to_tell": 3}, "mean_difference": -0.01, "mean_absolute_difference_as_percent_of_the_mean_size": 5.1, "mean_absolute_difference_in_changes_between_members_as_percent_of_their_mean_size": null}, "DD-PBE0 against r²SCAN": {"on_each_member's_sign": {"agree": 3, "disagree": 0}, "on_each_pair's_order": {"agree": 0, "disagree": 0, "too_close_to_tell": 3}, "mean_difference": -0.00667, "mean_absolute_difference_as_percent_of_the_mean_size": 5.6, "mean_absolute_difference_in_changes_between_members_as_percent_of_their_mean_size": null}, "HISS against r²SCAN": {"on_each_member's_sign": {"agree": 3, "disagree": 0}, "on_each_pair's_order": {"agree": 0, "disagree": 0, "too_close_to_tell": 3}, "mean_difference": -0.00333, "mean_absolute_difference_as_percent_of_the_mean_size": 9.6, "mean_absolute_difference_in_changes_between_members_as_percent_of_their_mean_size": null}, "HSE06, relaxed against r²SCAN": {"on_each_member's_sign": {"agree": 3, "disagree": 0}, "on_each_pair's_order": {"agree": 0, "disagree": 0, "too_close_to_tell": 3}, "mean_difference": -0.01, "mean_absolute_difference_as_percent_of_the_mean_size": 5.1, "mean_absolute_difference_in_changes_between_members_as_percent_of_their_mean_size": null}}}, {"quantity": "the mean over sites of log10 of the rate per second of the lowest hop found at charge +2 (the vacancy moves), at 400 °C", "methods_and_checks": ["Plane-wave PAW DFT, in periodic amorphous cells of 52 to 72 metal atoms that a learned potential quenched and r²SCAN relaxed. r²SCAN found the structures, and the hybrids are single points there. DD-PBE0 has 1/ε∞ of exact exchange, and HISS is a double range-separated hybrid. \"HSE06, relaxed\" is no single point, but has each structure converged again in HSE06. At each charge DFT relaxed starting structures about the site, and for a full shell that stayed there a learned potential proposed more. The lowest form at the site was taken, which needn't be the lowest in the cell. Where hops were searched, it then settled, step by step, into any lower minimum that it reaches with its electrons kept, either over less than 0.2 eV or, if that minimum is no hop away, by a way no higher than its lowest hop. Values are for the settled form unless they say otherwise. A vacancy lies at that O site of the perfect film which is left over when all O are matched to those by the least movement, so it can move while trapped electrons stay on some of the same metals. An ionised one often settles at another site, and its main level then includes that move. Annealing, which wasn't done, would let an ionised one find lower sites and the glass close up further about it, and so raise its levels. Where no other start held two electrons, some moved metals or an O by 1 to 3 Å to make room for them, and how fast such a form arises is unknown. A hop moves an O or H by over 1.5 Å to another site, or changes what an H is bonded to. It keeps any trapped electrons at every minimum and saddle on its way, and in r²SCAN has a barrier back of at least 0.15 eV. Its barrier is r²SCAN's highest saddle over the start, with no zero-point energy or correction for images. Where it has several, those within 0.1 eV of that one were tested too, and some lower ones, as where its prefactor is large. Its rate adds the waiting time over any of them that lengthens the wait by a quarter or more in some method. An untested one may still be the slowest. A rate is along that one way, and counts no time in any minimum but the start. A hop's end may fall further. A single hop may be undone, so these aren't the activation energies of diffusion. A hop is a site's lowest of its sort in r²SCAN, even where the defect would sooner ionise. A site has no value where none of that sort was converged, and may have none where its search suggests a lower one, so those that have one needn't be typical. Nor has it one in a method in which the hop is shallow, with a filled level at its start or a counted saddle over the conduction edge or within 0.3 eV of it. Rates are from harmonic transition-state theory with quantum modes and no thermal expansion, times Skodje and Truhlar's tunnelling factor for a parabolic barrier. A prefactor is one saddle's rate divided by exp(−barrier/kT), so it includes the zero-point energy, which the barrier leaves out. Every method's rate has r²SCAN's prefactor, in which any other mode within 15 cm⁻¹ of zero counts as 15. Two sites of a cell that give the same values, as where they lead to one form, count once. The methods share their sites, so they can agree on a difference that is only the sites' scatter, and the margin is only about one standard error of a difference. A random sample of defects was repeated, across some tens of amorphous oxides of In or Sn with various other cations. Against the RPA at the same structures, 227 barriers differed by 14% of their mean in r²SCAN, 8% in HSE06, 7% in DD-PBE0 and 18% in HISS (root mean squares). On average r²SCAN's were 7% lower, and HISS's 7% higher. The following tests are of the same methods in amorphous In–Ga–Zn oxides, and not in this film. Converged again in cells eight times as large, in r²SCAN at the lower cutoff, 61 barriers moved by 0.10 eV (root mean square; 12% of their mean), and most where the defect rearranges the film widely. Nine more had saddles whose filled level lay over r²SCAN's conduction edge or within 0.3 eV of it, and at least four of those ionised. Even with their electrons kept at the defect, the nine fell by 25% on average (17% in HSE06 at those structures), and two by over 75%. Nothing that this method gives for defects in this film has been checked against measurements. Against six measured amorphous oxides with Sn or Mg, HSE06's gaps were on average 31% too narrow, and HISS's and DD-PBE0's 12 and 15% off (root mean squares). What follows is of the same method in oxides of In, Ga and Zn alone. We found no measured barrier or rate that is known to be this defect's, so these values are unchecked. Models of films' anneals and transistors' drift that were built on like calculations have missed their tests against measurements."], "members": [{"member": "In₂O₃, in cells of 150 atoms, cooled at 30 K/ps", "note": "Over 20 of 24 sites, with a standard error of about 0.55.", "r²SCAN": 8.0, "HSE06": 8.2, "DD-PBE0": 8.2, "HISS": 8.1, "HSE06, relaxed": 8.2}, {"member": "In:Si = 14:1, in cells of 152 atoms, cooled at 30 K/ps", "note": "Over 19 of 24 sites, with a standard error of about 0.74. At 2 of the 24 sites the hop is too fast for the theory in some method, and the mean takes its formula's rate all the same, up to kT/h.", "r²SCAN": 8.4, "HSE06": 8.7, "DD-PBE0": 8.7, "HISS": 8.7, "HSE06, relaxed": 8.7}, {"member": "In:Si = 5:1, in cells of 155 atoms, cooled at 30 K/ps", "note": "Over 19 of 24 sites, with a standard error of about 0.69.", "r²SCAN": 8.0, "HSE06": 7.8, "DD-PBE0": 7.8, "HISS": 7.4, "HSE06, relaxed": 7.8}], "agreement": {"margin": 1.05, "all methods": {"on_each_member's_sign": {"agree": 3, "disagree": 0}, "on_each_pair's_order": {"agree": 0, "disagree": 0, "too_close_to_tell": 3}}, "HSE06 against r²SCAN": {"on_each_member's_sign": {"agree": 3, "disagree": 0}, "on_each_pair's_order": {"agree": 0, "disagree": 0, "too_close_to_tell": 3}, "mean_difference": 0.1, "mean_absolute_difference_as_percent_of_the_mean_size": 2.9, "mean_absolute_difference_in_changes_between_members_as_percent_of_their_mean_size": null}, "DD-PBE0 against r²SCAN": {"on_each_member's_sign": {"agree": 3, "disagree": 0}, "on_each_pair's_order": {"agree": 0, "disagree": 0, "too_close_to_tell": 3}, "mean_difference": 0.1, "mean_absolute_difference_as_percent_of_the_mean_size": 2.9, "mean_absolute_difference_in_changes_between_members_as_percent_of_their_mean_size": null}, "HISS against r²SCAN": {"on_each_member's_sign": {"agree": 3, "disagree": 0}, "on_each_pair's_order": {"agree": 0, "disagree": 0, "too_close_to_tell": 3}, "mean_difference": -0.0667, "mean_absolute_difference_as_percent_of_the_mean_size": 4.1, "mean_absolute_difference_in_changes_between_members_as_percent_of_their_mean_size": null}, "HSE06, relaxed against r²SCAN": {"on_each_member's_sign": {"agree": 3, "disagree": 0}, "on_each_pair's_order": {"agree": 0, "disagree": 0, "too_close_to_tell": 3}, "mean_difference": 0.1, "mean_absolute_difference_as_percent_of_the_mean_size": 2.9, "mean_absolute_difference_in_changes_between_members_as_percent_of_their_mean_size": null}}}, {"quantity": "the mean over sites of the barrier of the lowest hop found at charge 0 (the vacancy moves), in eV", "methods_and_checks": ["Plane-wave PAW DFT, in periodic amorphous cells of 52 to 72 metal atoms that a learned potential quenched and r²SCAN relaxed. r²SCAN found the structures, and the hybrids are single points there. DD-PBE0 has 1/ε∞ of exact exchange, and HISS is a double range-separated hybrid. \"HSE06, relaxed\" is no single point, but has each structure converged again in HSE06. At each charge DFT relaxed starting structures about the site, and for a full shell that stayed there a learned potential proposed more. The lowest form at the site was taken, which needn't be the lowest in the cell. Where hops were searched, it then settled, step by step, into any lower minimum that it reaches with its electrons kept, either over less than 0.2 eV or, if that minimum is no hop away, by a way no higher than its lowest hop. Values are for the settled form unless they say otherwise. A vacancy lies at that O site of the perfect film which is left over when all O are matched to those by the least movement, so it can move while trapped electrons stay on some of the same metals. An ionised one often settles at another site, and its main level then includes that move. Annealing, which wasn't done, would let an ionised one find lower sites and the glass close up further about it, and so raise its levels. Where no other start held two electrons, some moved metals or an O by 1 to 3 Å to make room for them, and how fast such a form arises is unknown. A hop moves an O or H by over 1.5 Å to another site, or changes what an H is bonded to. It keeps any trapped electrons at every minimum and saddle on its way, and in r²SCAN has a barrier back of at least 0.15 eV. Its barrier is r²SCAN's highest saddle over the start, with no zero-point energy or correction for images. Where it has several, those within 0.1 eV of that one were tested too, and some lower ones, as where its prefactor is large. Its rate adds the waiting time over any of them that lengthens the wait by a quarter or more in some method. An untested one may still be the slowest. A rate is along that one way, and counts no time in any minimum but the start. A hop's end may fall further. A single hop may be undone, so these aren't the activation energies of diffusion. A hop is a site's lowest of its sort in r²SCAN, even where the defect would sooner ionise. A site has no value where none of that sort was converged, and may have none where its search suggests a lower one, so those that have one needn't be typical. Nor has it one in a method in which the hop is shallow, with a filled level at its start or a counted saddle over the conduction edge or within 0.3 eV of it. Two sites of a cell that give the same values, as where they lead to one form, count once. The methods share their sites, so they can agree on a difference that is only the sites' scatter, and the margin is only about one standard error of a difference. A random sample of defects was repeated, across some tens of amorphous oxides of In or Sn with various other cations. Against the RPA at the same structures, 227 barriers differed by 14% of their mean in r²SCAN, 8% in HSE06, 7% in DD-PBE0 and 18% in HISS (root mean squares). On average r²SCAN's were 7% lower, and HISS's 7% higher. The following tests are of the same methods in amorphous In–Ga–Zn oxides, and not in this film. Converged again in cells eight times as large, in r²SCAN at the lower cutoff, 61 barriers moved by 0.10 eV (root mean square; 12% of their mean), and most where the defect rearranges the film widely. Nine more had saddles whose filled level lay over r²SCAN's conduction edge or within 0.3 eV of it, and at least four of those ionised. Even with their electrons kept at the defect, the nine fell by 25% on average (17% in HSE06 at those structures), and two by over 75%. Nothing that this method gives for defects in this film has been checked against measurements. Against six measured amorphous oxides with Sn or Mg, HSE06's gaps were on average 31% too narrow, and HISS's and DD-PBE0's 12 and 15% off (root mean squares). What follows is of the same method in oxides of In, Ga and Zn alone. We found no measured barrier or rate that is known to be this defect's, so these values are unchecked. Models of films' anneals and transistors' drift that were built on like calculations have missed their tests against measurements."], "members": [{"member": "In:Si = 14:1, in cells of 152 atoms, cooled at 30 K/ps", "note": "Over 6 of 24 sites, with a standard error of about 0.26. In r²SCAN the defect would probably ionise first at 6 of them, and the hop is shallow at 6 of them, where a larger cell would probably lower its barrier.", "DD-PBE0": 1.54}, {"member": "In:Si = 5:1, in cells of 155 atoms, cooled at 30 K/ps", "note": "Over 15 of 24 sites, with a standard error of about 0.15. In r²SCAN the defect would probably ionise first at 12 of them, and the hop is shallow at 10 of them, where a larger cell would probably lower its barrier.", "DD-PBE0": 1.47}]}, {"quantity": "the mean over sites of log10 of the rate per second of the lowest hop found at charge 0 (the vacancy moves), at 400 °C", "methods_and_checks": ["Plane-wave PAW DFT, in periodic amorphous cells of 52 to 72 metal atoms that a learned potential quenched and r²SCAN relaxed. r²SCAN found the structures, and the hybrids are single points there. DD-PBE0 has 1/ε∞ of exact exchange, and HISS is a double range-separated hybrid. \"HSE06, relaxed\" is no single point, but has each structure converged again in HSE06. At each charge DFT relaxed starting structures about the site, and for a full shell that stayed there a learned potential proposed more. The lowest form at the site was taken, which needn't be the lowest in the cell. Where hops were searched, it then settled, step by step, into any lower minimum that it reaches with its electrons kept, either over less than 0.2 eV or, if that minimum is no hop away, by a way no higher than its lowest hop. Values are for the settled form unless they say otherwise. A vacancy lies at that O site of the perfect film which is left over when all O are matched to those by the least movement, so it can move while trapped electrons stay on some of the same metals. An ionised one often settles at another site, and its main level then includes that move. Annealing, which wasn't done, would let an ionised one find lower sites and the glass close up further about it, and so raise its levels. Where no other start held two electrons, some moved metals or an O by 1 to 3 Å to make room for them, and how fast such a form arises is unknown. A hop moves an O or H by over 1.5 Å to another site, or changes what an H is bonded to. It keeps any trapped electrons at every minimum and saddle on its way, and in r²SCAN has a barrier back of at least 0.15 eV. Its barrier is r²SCAN's highest saddle over the start, with no zero-point energy or correction for images. Where it has several, those within 0.1 eV of that one were tested too, and some lower ones, as where its prefactor is large. Its rate adds the waiting time over any of them that lengthens the wait by a quarter or more in some method. An untested one may still be the slowest. A rate is along that one way, and counts no time in any minimum but the start. A hop's end may fall further. A single hop may be undone, so these aren't the activation energies of diffusion. A hop is a site's lowest of its sort in r²SCAN, even where the defect would sooner ionise. A site has no value where none of that sort was converged, and may have none where its search suggests a lower one, so those that have one needn't be typical. Nor has it one in a method in which the hop is shallow, with a filled level at its start or a counted saddle over the conduction edge or within 0.3 eV of it. Rates are from harmonic transition-state theory with quantum modes and no thermal expansion, times Skodje and Truhlar's tunnelling factor for a parabolic barrier. A prefactor is one saddle's rate divided by exp(−barrier/kT), so it includes the zero-point energy, which the barrier leaves out. Every method's rate has r²SCAN's prefactor, in which any other mode within 15 cm⁻¹ of zero counts as 15. Two sites of a cell that give the same values, as where they lead to one form, count once. The methods share their sites, so they can agree on a difference that is only the sites' scatter, and the margin is only about one standard error of a difference. A random sample of defects was repeated, across some tens of amorphous oxides of In or Sn with various other cations. Against the RPA at the same structures, 227 barriers differed by 14% of their mean in r²SCAN, 8% in HSE06, 7% in DD-PBE0 and 18% in HISS (root mean squares). On average r²SCAN's were 7% lower, and HISS's 7% higher. The following tests are of the same methods in amorphous In–Ga–Zn oxides, and not in this film. Converged again in cells eight times as large, in r²SCAN at the lower cutoff, 61 barriers moved by 0.10 eV (root mean square; 12% of their mean), and most where the defect rearranges the film widely. Nine more had saddles whose filled level lay over r²SCAN's conduction edge or within 0.3 eV of it, and at least four of those ionised. Even with their electrons kept at the defect, the nine fell by 25% on average (17% in HSE06 at those structures), and two by over 75%. Nothing that this method gives for defects in this film has been checked against measurements. Against six measured amorphous oxides with Sn or Mg, HSE06's gaps were on average 31% too narrow, and HISS's and DD-PBE0's 12 and 15% off (root mean squares). What follows is of the same method in oxides of In, Ga and Zn alone. We found no measured barrier or rate that is known to be this defect's, so these values are unchecked. Models of films' anneals and transistors' drift that were built on like calculations have missed their tests against measurements."], "members": [{"member": "In:Si = 14:1, in cells of 152 atoms, cooled at 30 K/ps", "note": "Over 6 of 24 sites, with a standard error of about 2.12. In r²SCAN the defect would probably ionise first at 6 of them, and the hop is shallow at 6 of them, where a larger cell would probably lower its barrier.", "DD-PBE0": 2.1}, {"member": "In:Si = 5:1, in cells of 155 atoms, cooled at 30 K/ps", "note": "Over 15 of 24 sites, with a standard error of about 1.01. In r²SCAN the defect would probably ionise first at 12 of them, and the hop is shallow at 10 of them, where a larger cell would probably lower its barrier.", "DD-PBE0": 2.3}]}]}